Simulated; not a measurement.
{"material": "amorphous SiO₂/largely crystalline HfO₂ with an oxide layer of 50% Ga and 50% Ti", "family": "dipole layers between amorphous silica and largely crystalline hafnia", "design": {"dopant": "Ga", "codopant": "Ti", "share": 50}, "added_cations_1e14_per_cm2": {"Ga": 3.63, "Ti": 3.63}, "method": "Learned potentials made this structure. NEP89 quenched the two films, and PET-MAD relaxed them, and then, with every mass set to 25 u, melted the middle of the stack at 5000 K, held it at 3200 K for 4.5 ps, cooled it to 1400 K in 9 ps and then to 100 K, and relaxed it. r²SCAN at 500 eV (PAW, Γ point, dipole correction) then relaxed it for up to 12 steps, towards 0.12 eV/Å. Atoms tagged 0 stayed where the potentials put them, and those tagged 2 moved as one body. The undoped stacks' and crystalline oxides' values were calculated beforehand in the DFT code, with the same PAW files. A threshold shift is the vacuum step of a blank, which is the same stack with a layer of HfO₂, less this stack's.", "check_against_measurements": "This method missed its check: for six elements, differences between mean shifts were 0.32 V off, where 0.25 was allowed and predicting no change gives 0.44. That supports a large change's direction, and not its size. The other quantities are unchecked. No measured shift was compared for Ga. Measured with Ti alone, in other stacks: about +0.25 V for 1 nm of its oxide (Maeng et al., Applied Physics Letters 96, 082905, 2010).", "limits": "There is no silicon channel, gate metal or fixed charge, and the layer was put at the interface by hand. The potentials have no explicit long-range electrostatics. PET-MAD's energies favour large dipoles more than r²SCAN's do, so it probably exaggerates differences between layers. The slab's free faces can set its gap. The melt's height is fixed by an assumed volume for each oxide, which the added thickness mostly repeats.", "note": "This is one small glass. Its step scatters from glass to glass by 0.6 to 1.2 V, depending on the layer, so only the mean of many is a prediction. A state's shares are as the DFT code divides it among the atoms, and another division would give other shares.", "zero_of_the_shifts": "The blank only adds HfO₂ to HfO₂, which should shift nothing, yet its vacuum step lies 0.26 ± 0.05 V from that of the stack with no layer, for an unknown cause. So the zero of these shifts is unsure by about that much, and those from the blank were mostly more negative than the measured ones.", "threshold_shift_of_all_cells_V": {"mean": 0.102, "standard_error": 0.063, "cells": 127, "mean_from_the_stack_with_no_layer": 0.364}, "r2SCAN": {"vacuum_step_hafnia_less_silica_eV": -1.246, "slab_gap_eV": 3.463, "highest_filled_state_shares": {"Si": 0.0, "O": 0.93, "Hf": 0.05, "Ga": 0.0, "Ti": 0.02}, "lowest_empty_state_shares": {"Si": 0.01, "O": 0.22, "Hf": 0.02, "Ga": 0.0, "Ti": 0.74}, "threshold_shift_V": -0.227, "largest_force_left_eV_per_angstrom": 0.104, "dopants": {"Ga": {"effective_coordination_number": 3.93, "oxygen_bond_angstrom": 1.871, "share_of_its_oxygens_on_Si": 0.2, "share_of_its_oxygens_on_Hf": 0.67}, "Ti": {"effective_coordination_number": 4.08, "oxygen_bond_angstrom": 1.837, "share_of_its_oxygens_on_Si": 0.31, "share_of_its_oxygens_on_Hf": 0.62}}, "Si_O_Si_bridges": 43, "oxygens_on_one_Si": 10, "O_O_bonds": 0}, "structure_from_the_learned_potentials": {"cell_angstrom": [10.5, 10.5, 29.0], "elements": "Si Si O O O O O Si O O Si O O O Si O O O Si O O Si Si O O O O Si O O O O Si O Si O Si O Si O O O O O Si O Si Si Si O O Si Si O O O O O O Si O O O O O Si O Si Si O Si O O O O Hf O Hf Hf Hf O O O O O O Hf Hf Hf O O O Hf Hf Hf O O O O O Hf O O O O Hf Hf O O Hf O Hf O O O Hf Hf O O O Hf Hf O O Hf O Hf Hf O Hf O Hf O O O O O O O O O O O O Ga O Ti Ti Ti Ga O O O O Ga O O Ti O O O O O Ga O O", "tags": "0001110101000000110010010001101100011110110111111000000001011011000101102221221221121121121221121121222211112222121212121211112221221111111122221111111111111111111111", "positions_angstrom": [[7.484, 8.54, 6.328], [7.099, 0.85, 6.316], [1.597, 6.34, 5.986], [5.621, 0.368, 12.146], [6.887, 6.356, 13.825], [8.968, 9.867, 12.274], [4.735, 9.194, 8.994], [1.601, 7.712, 11.143], [6.748, 2.186, 5.45], [0.732, 0.336, 11.401], [2.865, 2.581, 6.453], [6.34, 3.605, 7.56], [8.898, 7.745, 6.374], [1.711, 3.65, 6.016], [1.023, 4.974, 6.627], [5.766, 0.5, 7.216], [4.178, 6.65, 14.068], [8.876, 4.618, 13.534], [5.43, 6.338, 6.091], [4.28, 2.982, 5.813], [6.031, 2.699, 11.1], [6.027, 9.98, 8.467], [9.657, 0.68, 8.147], [7.809, 2.162, 13.217], [5.428, 6.012, 7.706], [2.886, 7.628, 7.942], [1.308, 4.886, 8.229], [5.405, 5.648, 13.742], [1.497, 6.279, 10.414], [9.919, 5.189, 6.435], [6.468, 0.43, 9.707], [1.932, 7.848, 15.175], [6.574, 5.019, 8.343], [10.076, 2.051, 8.941], [5.82, 3.424, 6.02], [1.647, 2.824, 10.313], [5.496, 1.2, 10.768], [5.226, 5.022, 12.249], [2.971, 7.739, 13.938], [6.456, 7.503, 5.662], [3.972, 1.373, 10.202], [10.044, 4.573, 9.936], [7.07, 8.876, 7.876], [2.086, 7.397, 12.623], [8.345, 5.92, 14.422], [6.433, 4.948, 9.929], [9.149, 3.056, 13.186], [5.39, 4.175, 10.902], [10.009, 9.828, 11.01], [3.097, 2.569, 8.052], [2.08, 8.963, 5.856], [1.762, 10.338, 6.687], [2.645, 7.499, 6.338], [8.332, 1.097, 7.336], [2.472, 10.2, 8.13], [7.482, 9.965, 5.516], [10.321, 6.966, 8.386], [2.622, 8.678, 10.352], [4.007, 6.961, 5.648], [0.496, 5.751, 9.301], [2.713, 1.79, 13.01], [2.395, 1.121, 5.932], [9.499, 10.156, 9.457], [3.972, 3.988, 10.135], [0.201, 0.15, 7.016], [9.241, 6.435, 7.265], [7.943, 5.784, 7.956], [0.033, 3.026, 10.164], [3.154, 8.936, 8.864], [0.109, 8.319, 11.042], [3.136, 2.676, 9.662], [5.884, 4.93, 5.364], [5.64, 4.167, 21.62], [5.642, 7.668, 21.613], [8.167, 0.674, 21.814], [0.39, 7.653, 19.441], [8.164, 7.672, 21.811], [4.383, 0.667, 23.197], [5.694, 0.426, 19.438], [9.633, 4.17, 23.209], [2.913, 7.664, 21.804], [5.111, 1.444, 14.599], [1.58, 5.916, 20.016], [0.392, 0.68, 21.616], [2.104, 7.654, 18.132], [4.645, 9.02, 18.831], [4.384, 4.165, 23.203], [0.202, 1.165, 16.041], [3.31, 0.368, 14.499], [5.673, 2.419, 23.577], [8.33, 5.654, 15.992], [0.389, 4.168, 21.626], [9.633, 7.671, 23.198], [8.43, 5.91, 18.019], [8.044, 2.265, 17.908], [3.234, 2.413, 23.632], [1.578, 9.527, 19.944], [6.84, 9.379, 20.079], [0.425, 9.422, 23.56], [7.266, 2.344, 16.001], [1.801, 9.418, 22.093], [0.391, 7.666, 21.615], [2.917, 0.67, 21.806], [3.234, 9.415, 23.618], [1.364, 0.597, 17.835], [0.134, 0.675, 19.468], [5.671, 4.215, 19.443], [6.589, 2.305, 19.757], [8.483, 5.926, 23.631], [9.636, 0.671, 23.2], [5.644, 0.678, 21.618], [1.797, 2.418, 22.106], [5.397, 4.451, 14.818], [5.672, 9.418, 23.565], [0.585, 5.39, 15.441], [7.049, 5.92, 22.102], [2.93, 2.519, 18.164], [8.164, 4.171, 21.823], [9.495, 9.805, 15.634], [3.234, 5.92, 23.628], [2.857, 9.596, 18.137], [7.052, 9.422, 22.101], [7.021, 0.364, 17.911], [1.227, 0.292, 14.373], [8.577, 9.336, 17.508], [3.86, 3.58, 19.534], [4.382, 7.665, 23.192], [1.797, 5.915, 22.105], [8.486, 9.421, 23.629], [5.926, 7.622, 19.456], [0.423, 5.922, 23.576], [7.049, 2.421, 22.108], [6.867, 5.864, 19.995], [10.29, 2.318, 14.108], [3.782, 0.839, 18.975], [4.623, 6.083, 18.867], [9.933, 7.604, 17.265], [7.29, 7.711, 17.927], [9.601, 9.342, 19.257], [9.395, 2.412, 19.568], [8.485, 2.42, 23.636], [5.673, 5.919, 23.569], [0.425, 2.417, 23.579], [2.913, 4.166, 21.82], [2.818, 5.958, 18.629], [1.774, 2.518, 16.253], [0.699, 4.118, 16.624], [6.615, 0.806, 13.596], [1.035, 1.417, 12.853], [0.307, 7.194, 15.638], [1.449, 2.462, 19.812], [9.987, 2.755, 11.729], [9.736, 2.849, 16.621], [4.771, 2.822, 17.261], [8.837, 9.153, 13.976], [7.29, 4.198, 18.089], [9.327, 7.318, 14.266], [5.634, 2.89, 15.709], [3.352, 10.278, 16.353], [10.231, 4.733, 18.176], [9.447, 0.703, 17.681], [7.142, 9.8, 14.323], [3.68, 9.175, 13.685], [0.116, 3.873, 19.768], [2.282, 4.512, 17.638], [9.362, 6.496, 19.671]]}, "structure_after_r2SCAN": {"cell_angstrom": [10.5, 10.5, 29.0], "elements": "Si Si O O O O O Si O O Si O O O Si O O O Si O O Si Si O O O O Si O O O O Si O Si O Si O Si O O O O O Si O Si Si Si O O Si Si O O O O O O Si O O O O O Si O Si Si O Si O O O O Hf O Hf Hf Hf O O O O O O Hf Hf Hf O O O Hf Hf Hf O O O O O Hf O O O O Hf Hf O O Hf O Hf O O O Hf Hf O O O Hf Hf O O Hf O Hf Hf O Hf O Hf O O O O O O O O O O O O Ga O Ti Ti Ti Ga O O O O Ga O O Ti O O O O O Ga O O", "tags": "0001110101000000110010010001101100011110110111111000000001011011000101102221221221121121121221121121222211112222121212121211112221221111111122221111111111111111111111", "positions_angstrom": [[7.484, 8.54, 6.328], [7.099, 0.85, 6.316], [1.597, 6.34, 5.986], [5.614, 0.385, 12.154], [6.947, 6.399, 13.642], [8.953, 9.877, 12.163], [4.735, 9.194, 8.994], [1.609, 7.683, 11.124], [6.748, 2.186, 5.45], [0.749, 0.323, 11.272], [2.865, 2.581, 6.453], [6.34, 3.605, 7.56], [8.898, 7.745, 6.374], [1.711, 3.65, 6.016], [1.023, 4.974, 6.627], [5.766, 0.5, 7.216], [4.255, 6.703, 14.048], [8.906, 4.611, 13.325], [5.43, 6.338, 6.091], [4.28, 2.982, 5.813], [6.008, 2.712, 11.092], [6.027, 9.98, 8.467], [9.657, 0.68, 8.147], [7.855, 2.141, 13.056], [5.428, 6.012, 7.706], [2.886, 7.628, 7.942], [1.308, 4.886, 8.229], [5.463, 5.703, 13.667], [1.505, 6.253, 10.397], [9.919, 5.189, 6.435], [6.461, 0.434, 9.708], [1.986, 7.896, 15.078], [6.574, 5.019, 8.343], [10.076, 2.051, 8.941], [5.82, 3.424, 6.02], [1.656, 2.854, 10.284], [5.488, 1.208, 10.768], [5.184, 5.044, 12.212], [3.03, 7.76, 13.847], [6.456, 7.503, 5.662], [3.966, 1.38, 10.197], [10.019, 4.587, 9.9], [7.07, 8.876, 7.876], [2.12, 7.326, 12.583], [8.402, 5.915, 14.216], [6.451, 4.953, 9.928], [9.185, 3.038, 13.061], [5.383, 4.189, 10.878], [10.022, 9.807, 10.938], [3.097, 2.569, 8.052], [2.08, 8.963, 5.856], [1.762, 10.338, 6.687], [2.645, 7.499, 6.338], [8.332, 1.097, 7.336], [2.472, 10.2, 8.13], [7.482, 9.965, 5.516], [10.321, 6.966, 8.386], [2.623, 8.665, 10.347], [4.007, 6.961, 5.648], [0.49, 5.754, 9.292], [2.758, 1.852, 12.827], [2.395, 1.121, 5.932], [9.49, 10.119, 9.403], [3.978, 4.012, 10.093], [0.201, 0.15, 7.016], [9.241, 6.435, 7.265], [7.943, 5.784, 7.956], [0.05, 3.056, 10.105], [3.154, 8.936, 8.864], [0.121, 8.3, 11.034], [3.148, 2.69, 9.652], [5.884, 4.93, 5.364], [5.758, 4.083, 21.304], [5.761, 7.584, 21.298], [8.286, 0.59, 21.498], [0.494, 7.554, 19.136], [8.283, 7.588, 21.495], [4.502, 0.583, 22.881], [5.789, 0.345, 19.14], [9.752, 4.086, 22.893], [3.032, 7.58, 21.488], [5.143, 1.542, 14.48], [1.706, 5.814, 19.703], [0.511, 0.596, 21.3], [2.224, 7.57, 17.855], [4.747, 8.961, 18.525], [4.503, 4.082, 22.887], [0.298, 1.087, 15.83], [3.385, 0.41, 14.257], [5.792, 2.336, 23.261], [8.409, 5.608, 15.769], [0.507, 4.084, 21.31], [9.752, 7.587, 22.882], [8.514, 5.837, 17.804], [8.153, 2.184, 17.667], [3.352, 2.329, 23.316], [1.696, 9.445, 19.634], [6.947, 9.298, 19.759], [0.543, 9.338, 23.244], [7.381, 2.235, 15.713], [1.92, 9.334, 21.777], [0.51, 7.582, 21.3], [3.036, 0.587, 21.491], [3.353, 9.332, 23.302], [1.442, 0.496, 17.556], [0.232, 0.584, 19.191], [5.738, 4.115, 19.101], [6.707, 2.222, 19.482], [8.602, 5.842, 23.315], [9.755, 0.588, 22.885], [5.762, 0.594, 21.302], [1.916, 2.334, 21.79], [5.528, 4.528, 14.766], [5.791, 9.335, 23.249], [0.675, 5.358, 15.152], [7.168, 5.836, 21.787], [3.035, 2.457, 17.903], [8.283, 4.087, 21.507], [9.612, 9.711, 15.441], [3.353, 5.836, 23.313], [2.958, 9.524, 17.842], [7.17, 9.338, 21.785], [7.106, 0.295, 17.616], [1.306, 0.281, 14.143], [8.643, 9.265, 17.296], [3.893, 3.581, 19.265], [4.5, 7.581, 22.877], [1.915, 5.831, 21.789], [8.604, 9.337, 23.313], [6.003, 7.541, 19.152], [0.542, 5.838, 23.261], [7.168, 2.338, 21.792], [6.972, 5.774, 19.653], [10.337, 2.312, 13.973], [3.875, 0.776, 18.693], [4.74, 6.007, 18.52], [10.019, 7.52, 17.065], [7.387, 7.631, 17.657], [9.7, 9.248, 19.023], [9.51, 2.36, 19.303], [8.604, 2.336, 23.321], [5.791, 5.835, 23.253], [0.544, 2.333, 23.264], [3.032, 4.083, 21.504], [2.935, 5.869, 18.31], [1.893, 2.432, 15.989], [0.813, 4.062, 16.324], [6.676, 0.833, 13.576], [1.08, 1.453, 12.675], [0.371, 7.148, 15.426], [1.559, 2.387, 19.486], [10.006, 2.732, 11.63], [9.86, 2.771, 16.436], [5.013, 2.842, 17.194], [8.855, 9.116, 13.826], [7.421, 4.1, 17.79], [9.393, 7.289, 14.058], [5.773, 2.926, 15.575], [3.464, 10.314, 16.101], [10.387, 4.704, 17.867], [9.527, 0.618, 17.46], [7.198, 9.808, 14.276], [3.714, 9.18, 13.495], [0.23, 3.825, 19.457], [2.426, 4.446, 17.281], [9.499, 6.35, 19.443]]}, "run_times": ["melt and quench of 2 cells with the learned potential PET-MAD, 64 runs (166 atoms): 3,446 to 5,649 s each on 4 vCPUs (AMD EPYC).", "r²SCAN relaxation, 128 runs (166 atoms): 92 to 744 s each on 16 vCPUs (AMD EPYC, Intel Xeon).", "HSE06 single point, 4 runs (166 atoms): 446 to 1,304 s each on 16 vCPUs (AMD EPYC, Intel Xeon)."]}